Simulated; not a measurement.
{"formula": "Sr4LaFe4CrO15", "space_group": "Cm", "property": "band gap", "method": {"name": "HSE06, without phonons or spin–orbit coupling", "program": "dft", "known_error": "In our tests on 44 magnetic insulators of 3d metals, HSE06 missed the measured gap, mostly an edge of absorption, by 0.7 eV on average, and was usually too wide."}, "notes": ["The remaining notes are on the crystal's structure and ground state.", "r²SCAN+U can choose the wrong magnetic order, or give one to a crystal that really has none."], "structure": {"cell": {"a": 16.585, "b": 5.449, "c": 6.728, "beta": 106.21}, "sites": [["Sr", "2a", 0, 0, 0], ["Sr", "2a", 0.1975, 0, 0.8058], ["Sr", "2a", 0.394, 0, 0.5891], ["Sr", "2a", 0.6001, 0, 0.4133], ["La", "2a", 0.7965, 0, 0.2042], ["Fe", "2a", -0.0029, 0, 0.5104], ["Fe", "2a", 0.1938, 0, 0.3029], ["Fe", "2a", 0.6001, 0, 0.8945], ["Fe", "2a", 0.7972, 0, 0.7045], ["Cr", "2a", 0.4066, 0, 0.094], ["O", "2a", 0.0943, 0, 0.3943], ["O", "2a", 0.2876, 0, 0.2069], ["O", "2a", 0.4938, 0, 0.016], ["O", "2a", 0.7022, 0, 0.8186], ["O", "2a", 0.8927, 0, 0.5993], ["O", "4b", 0.045, 0.2523, 0.7066], ["O", "4b", 0.1461, 0.25, 0.1122], ["O", "4b", 0.2432, 0.2477, 0.4983], ["O", "4b", 0.346, 0.2404, 0.9189], ["O", "4b", 0.4358, 0.2421, 0.2948]], "relaxed_in": "r²SCAN+U (U = 2.5 eV on Fe and 1 eV on Cr)", "starting_structure": "a calculated one from the Materials Project"}, "values": {"band_gap_eV": 1.26, "gap_type": null, "least_direct_gap_eV": null, "sizes_of_the_largest_moments_within_atomic_spheres_μB": {"Fe": 3.85, "Cr": 1.05}}, "ground_state": {"method": "r²SCAN+U", "program": "dft", "energy_above_hull_meV_per_atom": 44, "band_gap_eV": 0.64, "magnetic_order": "antiferromagnetic"}, "notes_on_the_results": {"notes": ["Whether the gap is direct is left open, since the calculated cell, of 50 atoms, is nearly 10 copies of a smaller one, whose bands it folds together."]}, "run_times": {"this_property": ["HSE06 single point with band energies (50 atoms, 24 k-points, bands at 6 k-points, spin-polarised): 2.6 min on 32 vCPUs (AMD EPYC)."]}}